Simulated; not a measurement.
{"formula": "Cr4Zr3NbF24", "space_group": "Pm", "property": "electric field gradients and quadrupole couplings", "method": {"name": "r²SCAN+U (U = 1 eV on Cr)", "program": "dft", "known_error": "In our tests on 74 crystals, none a known magnet or with a U, 83 quadrupole couplings lay typically 10% from the measured ones, but small ones can be far off, and in four salts with nearly degenerate d orbitals Fe's Mössbauer splittings were mostly 1.6 to 3 times too large."}, "notes": ["The gradients are for atoms at rest. Vzz is the tensor's principal value of largest size. A coupling is the size of eQVzz/h, for the isotope's tabulated quadrupole moment Q (Stone, IAEA, INDC(NDS)-0833, 2021). A site's number counts its element's sites in the structure's order.", "The gradients are those of the magnetic state, whose order, uneven filling of the orbitals or slight distortion can give a site a gradient or an asymmetry that the structure's symmetry forbids. Where it makes a site's atoms differ, the largest is given. An NQR line leaves out the hyperfine field of that order, which would split it.", "The remaining notes are on the crystal's structure and ground state.", "r²SCAN+U can choose the wrong magnetic order, or give one to a crystal that really has none."], "caution": "The crystal's structure or ground state is in some doubt; see the notes after the results.", "values": {"sites": {"Cr1": {"Vzz_1e21_V_per_m2": -8.33, "asymmetry": 0.19, "isotope": "53Cr", "quadrupole_coupling_size_MHz": 30.2, "highest_NQR_line_MHz": 15.2}, "Cr2": {"Vzz_1e21_V_per_m2": -8.74, "asymmetry": 0.16, "isotope": "53Cr", "quadrupole_coupling_size_MHz": 31.7, "highest_NQR_line_MHz": 15.9}, "Cr3": {"Vzz_1e21_V_per_m2": -7.38, "asymmetry": 0.1, "isotope": "53Cr", "quadrupole_coupling_size_MHz": 26.8, "highest_NQR_line_MHz": 13.4}, "Cr4": {"Vzz_1e21_V_per_m2": -8.14, "asymmetry": 0.01, "isotope": "53Cr", "quadrupole_coupling_size_MHz": 29.5, "highest_NQR_line_MHz": 14.8}, "Zr1": {"Vzz_1e21_V_per_m2": 3.73, "asymmetry": 0.46, "isotope": "91Zr", "quadrupole_coupling_size_MHz": 15.9, "highest_NQR_line_MHz": 4.58}, "Zr2": {"Vzz_1e21_V_per_m2": 3.52, "asymmetry": 0.38, "isotope": "91Zr", "quadrupole_coupling_size_MHz": 15.0, "highest_NQR_line_MHz": 4.38}, "Zr3": {"Vzz_1e21_V_per_m2": 2.64, "asymmetry": 0.45, "isotope": "91Zr", "quadrupole_coupling_size_MHz": 11.2, "highest_NQR_line_MHz": 3.24}, "Nb": {"Vzz_1e21_V_per_m2": 11.2, "asymmetry": 0.32, "Vzz_axis": "along c", "isotope": "93Nb", "quadrupole_coupling_size_MHz": 86.8, "highest_NQR_line_MHz": 14.3}, "F1": {"Vzz_1e21_V_per_m2": 7.51, "asymmetry": 0.07}, "F2": {"Vzz_1e21_V_per_m2": 7.61, "asymmetry": 0.05}, "F3": {"Vzz_1e21_V_per_m2": 4.38, "asymmetry": 0.06}, "F4": {"Vzz_1e21_V_per_m2": 4.41, "asymmetry": 0.02}, "F5": {"Vzz_1e21_V_per_m2": 4.41, "asymmetry": 0.02}, "F6": {"Vzz_1e21_V_per_m2": 4.21, "asymmetry": 0.03}, "F7": {"Vzz_1e21_V_per_m2": 7.72, "asymmetry": 0.09}, "F8": {"Vzz_1e21_V_per_m2": 7.36, "asymmetry": 0.04}, "F9": {"Vzz_1e21_V_per_m2": 6.2, "asymmetry": 0.4}, "F10": {"Vzz_1e21_V_per_m2": 6.82, "asymmetry": 0.45}, "F11": {"Vzz_1e21_V_per_m2": 7.6, "asymmetry": 0.06}, "F12": {"Vzz_1e21_V_per_m2": 7.79, "asymmetry": 0.09}, "F13": {"Vzz_1e21_V_per_m2": 9.79, "asymmetry": 0.12}, "F14": {"Vzz_1e21_V_per_m2": 9.64, "asymmetry": 0.1}, "F15": {"Vzz_1e21_V_per_m2": 4.64, "asymmetry": 0.02}, "F16": {"Vzz_1e21_V_per_m2": 4.5, "asymmetry": 0.06}, "F17": {"Vzz_1e21_V_per_m2": 7.64, "asymmetry": 0.03}, "F18": {"Vzz_1e21_V_per_m2": 7.9, "asymmetry": 0.04}, "F19": {"Vzz_1e21_V_per_m2": 7.9, "asymmetry": 0.04}, "F20": {"Vzz_1e21_V_per_m2": 10.2, "asymmetry": 0.36}}}, "structure": {"cell": {"a": 5.832, "b": 8.054, "c": 11.635, "beta": 90.07}, "sites": [["Cr", "1a", 0, 0, 0], ["Cr", "1a", 0.0078, 0, 0.4993], ["Cr", "1b", 0.4998, 0.5, 0.2488], ["Cr", "1b", 0.5097, 0.5, 0.7526], ["Zr", "1a", 0.4786, 0, 0.2453], ["Zr", "1a", 0.5298, 0, 0.7526], ["Zr", "1b", 0.0296, 0.5, 0.4993], ["Nb", "1b", 0.9793, 0.5, 0.0044], ["F", "1a", 0.1925, 0, 0.1423], ["F", "1a", 0.2543, 0, 0.3805], ["F", "1a", 0.2715, 0, 0.6438], ["F", "1a", 0.3316, 0, 0.8894], ["F", "1a", 0.7396, 0, 0.3531], ["F", "1a", 0.6697, 0, 0.1067], ["F", "1a", 0.7574, 0, 0.6175], ["F", "1a", 0.8137, 0, 0.856], ["F", "1b", 0.1581, 0.5, 0.1429], ["F", "1b", 0.2053, 0.5, 0.8837], ["F", "1b", 0.3016, 0.5, 0.3882], ["F", "1b", 0.2715, 0.5, 0.6278], ["F", "1b", 0.7025, 0.5, 0.1112], ["F", "1b", 0.7437, 0.5, 0.8775], ["F", "1b", 0.8162, 0.5, 0.3676], ["F", "1b", 0.7839, 0.5, 0.6149], ["F", "2c", 0.0245, 0.2487, 0.5003], ["F", "2c", 0.4812, 0.2521, 0.2466], ["F", "2c", 0.5246, 0.252, 0.7514], ["F", "2c", 0.9824, 0.2489, 0.0026]], "relaxed_in": "r²SCAN+U (U = 1 eV on Cr)", "starting_structure": "a calculated one from the Materials Project"}, "ground_state": {"method": "r²SCAN+U", "program": "dft", "energy_above_hull_meV_per_atom": 43, "magnetic_order": "antiferromagnetic"}, "notes_on_the_results": {"notes": ["By Löwdin's projections, Nb's d orbitals hold 2.87 electrons, and dxy + dx²−y² − (dxz + dyz)/2 − dz² is +0.64, with z along the axis of Vzz. These counts move charge from anions to cations, so they compare only between sites with like neighbours, and to about 0.03 electron. A positive imbalance makes Vzz more positive, but uneven p orbitals, which aren't counted, often outweigh it.", "The remaining notes are on the crystal's structure and ground state.", "The lowest calculated mixture of competing phases rests on the fitted energy of Cr, with which that metal's compounds are usually off by 0.1 eV for each of its atoms, and seldom by over 0.3. Alloys and other metal-rich compounds of Cr are left out in r²SCAN+U, and one of them might lower the mixture.", "The electrons with a U may settle in several states, and this is the lowest that a search found in this cell.", "The crystal has moments on Nb, which has no U, and in our tests on such compounds the gap in r²SCAN+U was typically a third of HSE06's."]}, "run_times": {"this_property": ["r²SCAN+U single point with electric field gradients (64 atoms, 48 k-points, spin-polarised): 7.8 min on 16 vCPUs (AMD EPYC).", "r²SCAN+U single point (64 atoms, 48 k-points, spin-polarised): 9.6 min on 16 vCPUs (AMD EPYC).", "Together these used 4.6 vCPU-hours."]}}